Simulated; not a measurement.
{"formula": "LaZnPO", "space_group": "P4/nmm", "property": "electric field gradients and quadrupole couplings", "method": {"name": "r²SCAN", "program": "dft", "known_error": "In our tests on 74 crystals, 83 quadrupole couplings of various elements lay typically 10% from the measured ones, and within 25% four times in five, though small ones can be far off."}, "notes": ["The gradients are for atoms at rest. Vzz is the tensor's principal value of largest size. A coupling is the size of eQVzz/h, for the isotope's tabulated quadrupole moment Q (Stone, IAEA, INDC(NDS)-0833, 2021)."], "structure": {"origin_choice": 2, "cell": {"a": 4.028, "c": 8.942}, "sites": [["La", "2c", 0.25, 0.25, 0.3608], ["Zn", "2a", 0.75, 0.25, 0], ["P", "2c", 0.25, 0.25, 0.8388], ["O", "2b", 0.75, 0.25, 0.5]], "relaxed_in": "r²SCAN", "starting_structure": "a calculated one from the Materials Project"}, "values": {"sites": {"La": {"Vzz_1e21_V_per_m2": 8.15, "asymmetry": 0.0, "Vzz_axis": "along c", "isotope": "139La", "quadrupole_coupling_size_MHz": 40.6, "highest_NQR_line_MHz": 8.69}, "Zn": {"Vzz_1e21_V_per_m2": -0.4, "asymmetry": 0.0, "isotope": "67Zn", "quadrupole_coupling_size_MHz": 1.18, "highest_NQR_line_MHz": 0.355}, "P": {"Vzz_1e21_V_per_m2": -1.11, "asymmetry": 0.0}, "O": {"Vzz_1e21_V_per_m2": 0.76, "asymmetry": 0.0, "isotope": "17O", "quadrupole_coupling_size_MHz": 0.471, "highest_NQR_line_MHz": 0.141}}}, "ground_state": {"method": "r²SCAN", "program": "dft", "energy_above_hull_meV_per_atom": 0, "magnetic_order": "none"}, "notes_on_the_results": {"notes": ["The remaining notes are on the crystal's structure and ground state.", "At its size, the gap in r²SCAN is typically 20 to 40% too narrow, by our tests, and can be under half the real one."]}, "run_times": {"this_property": ["r²SCAN single point with electric field gradients (8 atoms, 294 k-points): 9 s on 4 vCPUs (AMD EPYC)."]}}